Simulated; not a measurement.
{"formula": "ZrMn2", "space_group": "P6_3/mmc", "property": "Raman spectrum", "method": {"name": "harmonic modes at Γ, from force constants by displacements in r²SCAN", "program": "The DFT code, with our own scripts for the modes and their symmetries", "known_error": "In our tests on 8 metals, half of 23 measured Raman lines were met within 2.1%, but three were 13 to 15% off."}, "notes": ["The lines' areas aren't calculated.", "The magnetic order has less symmetry than the atoms, and the modes are averaged over its domains, so any splitting that it causes is left out.", "Scattering by magnons is left out.", "The k-points can move a metal's low modes far: in our tests a denser mesh raised one by half in one metal, and made a large imaginary one real in another.", "The remaining notes are on the crystal's structure and ground state.", "A non-collinear magnetic order, of which none was calculated, may be lower.", "r²SCAN can give a metal moments that are too large, or that the real one lacks, and can choose the wrong order.", "r²SCAN's large moments on Mn made several metals' volumes over 5% too large in our tests."], "caution": "Some of these results are doubtful; see the notes after them.", "structure": {"cell": {"a": 5.241, "c": 8.384}, "sites": [["Zr", "4f", "1/3", "2/3", 0.069], ["Mn", "2a", 0, 0, 0], ["Mn", "6h", 0.8294, 0.6588, 0.25]], "relaxed_in": "r²SCAN", "starting_structure": "a calculated one from the Materials Project"}, "values": {"lines_allowed_by_symmetry": 7, "strongest_line_cm-1": null, "strongest_line_percent_of_area": null, "strongest_line_efficiency_1e-9_per_cm_per_sr": null, "total_efficiency_1e-9_per_cm_per_sr": null, "lines": [{"frequency_cm-1": 123, "symmetry": "E2g", "kinetic_energy_and_motion": "Mn 84%, Zr 16%"}, {"frequency_cm-1": 165, "symmetry": "E1g", "kinetic_energy_and_motion": "Mn 87%"}, {"frequency_cm-1": 181, "symmetry": "E2g", "kinetic_energy_and_motion": "Zr 78%, Mn 22%"}, {"frequency_cm-1": 183, "symmetry": "E1g", "kinetic_energy_and_motion": "Zr 87%"}, {"frequency_cm-1": 190, "symmetry": "A1g", "kinetic_energy_and_motion": "Zr 100%"}, {"frequency_cm-1": 242, "symmetry": "E2g", "kinetic_energy_and_motion": "Mn 93%"}, {"frequency_cm-1": 301, "symmetry": "A1g", "kinetic_energy_and_motion": "Mn 100%"}], "optical_modes_by_where_symmetry_allows_them": {"Raman": "2A1g + 2E1g + 3E2g", "infrared": "2A2u + 3E1u", "neither Raman nor infrared": "A2g + 2B1g + B1u + 3B2u + 3E2u"}}, "ground_state": {"method": "r²SCAN", "program": "dft", "energy_above_hull_meV_per_atom": 0, "magnetic_order": "antiferromagnetic"}, "notes_on_the_results": {"notes": ["In r²SCAN the crystal has no gap, so any laser would be in resonance.", "A separate calculation of its harmonic spectrum, by frozen waves, found no imaginary mode at its own wavevectors.", "The remaining notes are on the crystal's structure and ground state.", "In its magnetic order, a distortion strains the crystal by up to 1.3% and shifts atoms by up to 0.08 Å, which is averaged out in the structure that is given."]}, "run_times": {"this_property": ["r²SCAN finite-difference Γ-point phonons with their ground state (24 atoms, 224 k-points, spin-polarised): 1.8 h on 16 vCPUs (AMD EPYC)."]}}